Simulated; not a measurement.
{"formula": "CaAl2GeO6", "space_group": "R-3", "property": "band gap", "method": {"name": "HSE06, without phonons or spin–orbit coupling, but for the values that name the coupling", "program": "dft"}, "notes": ["Coordinates of k are in the reciprocal axes of the conventional cell."], "structure": {"cell": {"a": 4.883, "c": 16.606}, "sites": [["Ca", "3a", 0, 0, 0], ["Al", "6c", 0, 0, 0.177], ["Ge", "3b", 0, 0, 0.5], ["O", "18f", 0.0049, 0.3449, 0.7737]], "relaxed_in": "r²SCAN", "starting_structure": "a calculated one from the Open Quantum Materials Database"}, "values": {"band_gap_eV": 6.61, "gap_type": "indirect", "valence_top_at": "zone-boundary point k = (0.5, 0, 0.5)", "conduction_bottom_at": "Γ", "least_direct_gap_eV": 6.71, "least_direct_gap_at": "Γ", "band_gap_with_spin_orbit_eV": 6.61}, "ground_state": {"method": "r²SCAN", "program": "dft", "energy_above_hull_meV_per_atom": 75, "band_gap_eV": 5.51, "magnetic_order": "none"}, "notes_on_the_results": {"notes": ["Spin–orbit coupling doesn't change the gap in r²SCAN on this structure, and so is taken not to change HSE06's."], "on_the_method": {"known_error": "In our tests on 19 crystals other than halides to which it gave over 6 eV, HSE06 missed the measured gap, mostly an edge of absorption, by 0.65 eV on average, and was usually too narrow."}}, "run_times": {"this_property": ["HSE06 single point (10 atoms, 4×4×4 k-mesh): 7 s on 16 vCPUs (AMD EPYC).", "r²SCAN+SOC single point with band energies (10 atoms, 81 k-points, with a search for the band edges over many further k-points): 9 s on 16 vCPUs (AMD EPYC).", "Together these used 4.3 vCPU-minutes.", "Of these, the runs added for a study of the band edges with spin–orbit coupling (methods run: r²SCAN+SOC) used 2.4 vCPU-minutes.", "A calculation may also rest on runs that weren't added for it."]}}